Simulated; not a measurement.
{"material": "amorphous Si₂₉Te₃₉S₃₂", "family": "selector and phase-change alloys", "design": {"base": "Te", "second": "Si", "second_percent": 29, "third": "S", "third_percent": 32, "fourth": null, "fourth_percent": 0}, "nominal_atomic_percent": {"S": 32.0, "Si": 29.0, "Te": 39.0}, "method": "One cell of this glass, which learned potentials quenched from the melt and DFT then relaxed. One cell's values scatter about the glass's. The melts were cooled under a load, which was chosen to bring six trial glasses near their measured densities. So fast a quench leaves more disorder than a real glass has, and the composition may really crystallise or unmix. VASP then calculated the cells in r²SCAN+rVV10 at one k-point, without spin. A learned potential proposes how the ions follow a strain or a field, and directions in which it slides are pinned. That can leave one cell's modulus a fifth too high. The moduli are Voigt's averages, an upper bound. Neighbours are counted within 0.4 Å of the sum of their covalent radii but not across four-membered rings, and their means are over the atoms. The mean bond length averages each kind of bond's median. The formation energy is from the elements' crystals and molecules, with no correction. The electrons' responses are plain r²SCAN's. The spectrum is of independent electrons on a finer mesh, with the empty bands raised by HSE06's shift. Tauc's line is fitted where α is 100,000 to 400,000 per cm. The index is at 1550 nm, from that spectrum alone. The index leaves out the defects' absorption, below the Tauc gap or under 0.25 eV in r²SCAN. A nearly gapless cell's index can be a fifth from the others'.", "check_against_measurements": {"summary": "Against measurements on chalcogenide films and glasses, this method's mean error, and its root-mean-square error in a change, were: density 3% low and 4% (32 cases, and 1 with no value); Young's modulus 14% low and 20% (32 cases); index 7% high and 11% (18 cases); dielectric constant κ 4% high and 24% (8 cases, and 2 with no value); Tauc gap 22% low and 29% (27 cases). Over amorphous materials of all sorts, they were 1% high and 2% for 50 bond lengths, and 1% high and 13% for 53 coordination numbers. Between like materials the Tauc gap did no better than predicting no change. There were too few cases to judge dielectric constant κ. No formation energy or thermal conductivity was compared.", "properties": {"density": {"bar": "met", "least_change_taken_as_resolved": "10%"}, "Young's modulus": {"bar": "missed, with an error in a change of 20%, against a bar of 13% and 44% for predicting no change", "least_change_taken_as_resolved": "22%"}, "refractive index": {"bar": "missed, with an error in a change of 11%, against a bar of 3.5% and 22% for predicting no change", "least_change_taken_as_resolved": "13%"}, "mean bond length": {"bar": "missed, with an error in a change of 2.7% among films, against a bar of 2% and 22% for predicting no change", "least_change_taken_as_resolved": "4%"}, "mean coordination number": {"bar": "missed, with an error in a change of 13% (15% among films), against a bar of 10% and 69% for predicting no change", "least_change_taken_as_resolved": "17%"}}, "failed": {"Tauc gap, between like materials": "an error in a change of 29%, against a bar of 9% and 24% for predicting no change"}}, "atoms_in_the_cell": {"S": 32, "Si": 29, "Te": 39}, "density_g_per_cm3": 3.511, "youngs_modulus_gpa": 14.293, "mean_coordination": 2.62, "mean_bond_length_angstrom": 2.372, "formation_energy_ev_per_atom": -0.293, "refractive_index": 2.486, "tauc_gap_ev": 1.317, "bulk_modulus_gpa": 10.027, "shear_modulus_gpa": 5.661, "hse06_gap_between_levels_at_gamma_ev": 1.099, "failures": ["It gave no response to a field. Its Born charges missed their sum rule by over 0.1 e an atom, as a stalled run's can, and it is left out."], "structure_from_the_learned_potential": {"cubic_cell_side_angstrom": 14.785, "positions_angstrom": {"S": [[3.964, 11.937, 0.441], [10.073, 4.113, 2.925], [9.744, 0.86, 1.926], [2.056, 7.987, 10.218], [1.959, 14.65, 3.533], [5.477, 14.069, 2.752], [12.835, 10.177, 14.297], [12.691, 10.075, 4.029], [2.109, 9.954, 13.315], [6.05, 10.66, 12.482], [7.9, 3.786, 9.495], [0.265, 10.985, 10.849], [2.103, 5.029, 12.032], [13.076, 12.923, 1.902], [13.608, 3.106, 11.571], [0.223, 12.12, 4.948], [5.394, 1.971, 7.955], [7.499, 6.583, 11.396], [2.341, 0.878, 6.868], [10.346, 12.848, 4.269], [8.141, 0.294, 5.043], [3.563, 0.792, 0.606], [0.596, 10.707, 1.69], [4.109, 2.278, 3.991], [14.718, 5.464, 9.195], [0.239, 13.052, 13.817], [11.754, 12.31, 11.59], [6.257, 13.86, 13.946], [12.098, 0.6, 13.115], [2.41, 2.474, 9.775], [7.289, 11.427, 4.702], [11.626, 1.318, 4.512]], "Si": [[0.836, 6.346, 10.899], [0.982, 9.14, 11.665], [1.383, 11.797, 12.498], [13.674, 10.668, 5.86], [11.175, 2.298, 2.644], [6.39, 3.875, 8.014], [9.947, 0.122, 3.932], [8.296, 7.903, 12.924], [10.65, 13.852, 12.627], [13.03, 4.279, 9.866], [3.452, 4.106, 10.673], [3.319, 2.498, 7.841], [11.146, 11.043, 13.216], [6.302, 5.517, 12.858], [9.058, 6.575, 14.692], [4.941, 12.252, 13.348], [3.794, 0.6, 2.712], [6.458, 9.016, 13.857], [11.25, 5.884, 2.485], [12.625, 1.218, 11.128], [14.557, 3.933, 2.584], [9.494, 4.969, 8.59], [8.554, 12.991, 5.465], [14.021, 11.734, 0.379], [2.265, 1.527, 4.823], [6.336, 11.449, 6.654], [14.033, 11.475, 3.168], [4.848, 13.865, 0.735], [8.218, 7.595, 1.841]], "Te": [[10.723, 8.881, 8.243], [7.2, 4.656, 5.844], [2.058, 7.917, 2.237], [14.528, 14.533, 10.2], [9.815, 12.597, 14.627], [5.449, 7.447, 4.673], [14.101, 7.481, 12.493], [13.179, 2.39, 1.169], [13.924, 14.011, 7.616], [4.277, 12.729, 5.953], [4.64, 7.228, 13.757], [8.758, 0.11, 11.449], [12.804, 2.791, 7.864], [7.827, 4.385, 14.539], [3.285, 13.284, 11.728], [13.553, 6.097, 3.458], [0.374, 3.136, 4.954], [7.288, 9.885, 1.286], [3.01, 5.499, 3.076], [11.52, 6.238, 0.019], [4.561, 5.623, 8.836], [3.809, 9.496, 3.729], [6.351, 6.028, 2.425], [2.491, 11.888, 7.892], [2.818, 4.714, 6.739], [1.698, 4.232, 1.02], [8.178, 12.658, 7.915], [0.021, 8.689, 6.931], [5.301, 3.301, 12.112], [5.732, 9.259, 7.734], [9.98, 7.741, 3.611], [10.069, 9.261, 11.781], [8.687, 7.049, 7.365], [12.204, 11.795, 7.616], [10.617, 1.178, 9.597], [10.942, 5.479, 10.574], [12.417, 7.336, 6.677], [10.465, 3.762, 6.627], [4.455, 10.928, 9.557]]}}, "structure_relaxed_by_dft": {"cubic_cell_side_angstrom": 14.773, "positions_angstrom": {"S": [[3.974, 11.953, 0.374], [9.99, 4.098, 2.966], [9.669, 0.788, 2.109], [1.972, 7.988, 10.194], [1.996, 14.63, 3.57], [5.5, 14.069, 2.715], [12.792, 10.211, 14.193], [12.761, 10.004, 3.937], [2.093, 10.005, 13.259], [6.064, 10.702, 12.422], [7.826, 3.956, 9.575], [0.238, 11.0, 10.791], [2.033, 5.032, 12.048], [13.081, 12.892, 1.867], [13.744, 2.95, 11.477], [0.365, 12.004, 4.822], [5.454, 2.144, 7.898], [7.485, 6.583, 11.421], [2.443, 0.864, 6.882], [10.453, 12.841, 4.519], [8.076, 0.15, 5.204], [3.542, 0.805, 0.617], [0.608, 10.69, 1.525], [4.12, 2.294, 3.984], [14.607, 5.497, 9.226], [0.224, 13.095, 13.724], [11.676, 12.309, 11.485], [6.24, 13.911, 13.876], [12.069, 0.589, 12.99], [2.446, 2.453, 9.78], [7.372, 11.31, 4.708], [11.499, 1.4, 4.699]], "Si": [[0.772, 6.357, 10.914], [0.945, 9.17, 11.642], [1.357, 11.825, 12.419], [13.905, 10.459, 5.709], [11.073, 2.258, 2.777], [6.393, 4.079, 8.028], [9.906, 0.09, 4.129], [8.271, 7.934, 12.902], [10.595, 13.868, 12.521], [13.028, 4.193, 9.9], [3.387, 4.118, 10.696], [3.352, 2.532, 7.837], [11.111, 11.076, 13.138], [6.238, 5.566, 12.864], [9.01, 6.641, 14.712], [4.948, 12.291, 13.29], [3.808, 0.61, 2.716], [6.439, 9.074, 13.808], [11.176, 5.851, 2.517], [12.606, 1.154, 10.998], [14.535, 3.828, 2.623], [9.454, 5.214, 8.829], [8.582, 12.857, 5.579], [14.001, 11.763, 0.296], [2.309, 1.522, 4.847], [6.331, 11.249, 6.611], [14.085, 11.414, 3.068], [4.85, 13.887, 0.704], [8.177, 7.664, 1.875]], "Te": [[11.791, 8.174, 8.691], [7.31, 5.064, 5.984], [1.964, 7.882, 2.063], [14.477, 14.524, 9.9], [9.843, 12.65, 14.585], [5.279, 7.679, 4.569], [14.065, 7.519, 12.537], [13.079, 2.283, 1.29], [13.544, 14.009, 7.408], [4.279, 12.499, 5.827], [4.586, 7.308, 13.693], [8.693, 0.155, 11.389], [12.651, 2.892, 7.802], [7.748, 4.462, 14.569], [3.289, 13.278, 11.614], [13.573, 6.1, 3.251], [0.356, 3.076, 5.016], [7.278, 9.964, 1.248], [2.926, 5.527, 3.139], [11.457, 6.262, 0.062], [4.444, 5.69, 8.859], [3.508, 9.611, 3.649], [6.209, 6.205, 2.381], [2.46, 11.791, 7.799], [2.744, 4.757, 6.776], [1.72, 4.108, 1.108], [8.124, 12.386, 8.002], [0.381, 8.385, 6.422], [5.253, 3.35, 12.142], [5.571, 9.088, 7.688], [9.935, 7.73, 3.674], [9.912, 9.383, 11.671], [9.137, 7.704, 8.238], [12.558, 11.384, 7.663], [10.573, 1.226, 9.501], [10.912, 5.1, 10.895], [12.779, 6.973, 6.329], [10.181, 4.11, 6.688], [4.383, 10.853, 9.525]]}}, "run_times": ["melt and quench on a learned NEP in LAMMPS, and an anneal on PET-MAD-S 1.6, 6 runs (100 atoms): 636 to 685 s each on 4 vCPUs (Intel Xeon).", "r²SCAN+rVV10 relaxation in VASP, 6 runs (100 atoms): 364 to 888 s each on 16 vCPUs (AMD EPYC, Intel Xeon).", "r²SCAN response to a field in VASP, 3 runs (100 atoms): 1,116 to 6,728 s each on 16 vCPUs (AMD EPYC, Intel Xeon).", "r²SCAN+rVV10 force constants in VASP, 2 runs (100 atoms): 586 to 594 s each on 16 vCPUs (Intel Xeon).", "r²SCAN+rVV10 elastic constants in VASP, 6 runs (100 atoms): 955 to 1,982 s each on 16 vCPUs (AMD EPYC, Intel Xeon).", "HSE06 levels in VASP, 4 runs (100 atoms): 148 to 274 s each on 16 vCPUs (AMD EPYC, Intel Xeon).", "r²SCAN optical spectrum in VASP, 4 runs (100 atoms): 477 to 952 s each on 16 vCPUs (AMD EPYC, Intel Xeon).", "r²SCAN response to a field in VASP, with no result: 6,300 s on 16 vCPUs (Intel Xeon)."]}